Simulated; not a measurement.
{"formula": "Ag3Cu3P2S8", "space_group": "P1", "property": "infrared spectrum", "method": {"name": "r²SCAN, from the harmonic vibrations at Γ and the Born charges", "program": "dft", "known_error": "In our tests of r²SCAN on 200 measured infrared and Raman lines of 41 crystals, half of the frequencies were within 1.6% and nine in ten within 7%, soft ones worst, but no intensity was compared with a measurement."}, "notes": ["By symmetry, the optical modes are 45A, seen in both Raman and infrared spectra.", "Only a few kinds of bond are examined in naming a mode's motion, so it may also stretch others.", "The lines are at their harmonic, transverse frequencies. Stability away from Γ wasn't calculated. Intensities are areas, averaged over directions and for a mole of the formula as it's written. A relative one has the largest as 100. Only the main shares of the kinetic energy are given.", "The remaining notes are on the crystal's structure and ground state.", "r²SCAN puts Cu's and Ag's filled d levels too high, so such a compound's gap is typically 0.6 to 1.1 eV too narrow, and can close."], "caution": "Some of these results are doubtful; see the notes after them.", "values": {"infrared_active_lines": 45, "strongest_line_cm-1": 481, "its_intensity_km_per_mol": 998, "total_intensity_km_per_mol": 3767, "highest_polar_longitudinal_frequency_cm-1": 527, "lines": [{"frequency_cm-1": 34, "symmetry": "A", "relative_intensity": 0, "raman_active": true, "kinetic_energy": "Ag 77%"}, {"frequency_cm-1": 34, "symmetry": "A", "relative_intensity": 0, "raman_active": true, "kinetic_energy": "Ag 82%"}, {"frequency_cm-1": 46, "symmetry": "A", "relative_intensity": 0, "raman_active": true, "kinetic_energy": "Ag 79%"}, {"frequency_cm-1": 49, "symmetry": "A", "relative_intensity": 0, "raman_active": true, "kinetic_energy": "Ag 71%, Cu 17%"}, {"frequency_cm-1": 52, "symmetry": "A", "relative_intensity": 0, "raman_active": true, "kinetic_energy": "Ag 48%, Cu 38%"}, {"frequency_cm-1": 58, "symmetry": "A", "relative_intensity": 0, "raman_active": true, "kinetic_energy": "Ag 63%, Cu 23%"}, {"frequency_cm-1": 62, "symmetry": "A", "relative_intensity": 0, "raman_active": true, "kinetic_energy": "Ag 76%"}, {"frequency_cm-1": 70, "symmetry": "A", "relative_intensity": 0, "raman_active": true, "kinetic_energy": "Ag 61%, Cu 27%"}, {"frequency_cm-1": 75, "symmetry": "A", "relative_intensity": 0, "raman_active": true, "kinetic_energy": "Cu 57%, Ag 29%"}, {"frequency_cm-1": 85, "symmetry": "A", "relative_intensity": 0, "raman_active": true, "kinetic_energy": "Cu 69%, Ag 20%"}, {"frequency_cm-1": 94, "symmetry": "A", "relative_intensity": 0, "raman_active": true, "kinetic_energy": "Cu 65%, Ag 20%"}, {"frequency_cm-1": 97, "symmetry": "A", "relative_intensity": 0, "raman_active": true, "kinetic_energy": "Cu 70%, Ag 15%"}, {"frequency_cm-1": 102, "symmetry": "A", "relative_intensity": 0, "raman_active": true, "kinetic_energy": "Cu 63%, Ag 26%"}, {"frequency_cm-1": 109, "symmetry": "A", "relative_intensity": 0, "raman_active": true, "kinetic_energy": "Cu 81%"}, {"frequency_cm-1": 117, "symmetry": "A", "relative_intensity": 0, "raman_active": true, "kinetic_energy": "Cu 81%"}, {"frequency_cm-1": 138, "symmetry": "A", "relative_intensity": 14, "raman_active": true, "kinetic_energy": "S 47%, Cu 23%, P 16%"}, {"frequency_cm-1": 148, "symmetry": "A", "relative_intensity": 11, "raman_active": true, "kinetic_energy": "S 48%, Cu 31%"}, {"frequency_cm-1": 157, "symmetry": "A", "relative_intensity": 0, "raman_active": true, "kinetic_energy": "S 62%, P 23%"}, {"frequency_cm-1": 174, "symmetry": "A", "relative_intensity": 8, "raman_active": true, "kinetic_energy": "S 44%, Cu 32%"}, {"frequency_cm-1": 181, "symmetry": "A", "relative_intensity": 0, "raman_active": true, "kinetic_energy": "S 55%, P 22%, Cu 19%"}, {"frequency_cm-1": 193, "symmetry": "A", "relative_intensity": 2, "raman_active": true, "kinetic_energy": "S 86%"}, {"frequency_cm-1": 200, "symmetry": "A", "relative_intensity": 0, "raman_active": true, "kinetic_energy": "S 55%, P 22%"}, {"frequency_cm-1": 215, "symmetry": "A", "relative_intensity": 0, "raman_active": true, "kinetic_energy": "S 85%"}, {"frequency_cm-1": 222, "symmetry": "A", "relative_intensity": 0, "raman_active": true, "kinetic_energy": "S 86%"}, {"frequency_cm-1": 224, "symmetry": "A", "relative_intensity": 0, "raman_active": true, "kinetic_energy": "S 84%"}, {"frequency_cm-1": 233, "symmetry": "A", "relative_intensity": 0, "raman_active": true, "kinetic_energy": "S 83%"}, {"frequency_cm-1": 252, "symmetry": "A", "relative_intensity": 0, "raman_active": true, "kinetic_energy": "S 91%"}, {"frequency_cm-1": 255, "symmetry": "A", "relative_intensity": 0, "raman_active": true, "kinetic_energy": "S 96%"}, {"frequency_cm-1": 264, "symmetry": "A", "relative_intensity": 0, "raman_active": true, "kinetic_energy": "S 94%"}, {"frequency_cm-1": 271, "symmetry": "A", "relative_intensity": 2, "raman_active": true, "kinetic_energy": "S 88%"}, {"frequency_cm-1": 279, "symmetry": "A", "relative_intensity": 4, "raman_active": true, "kinetic_energy": "S 86%"}, {"frequency_cm-1": 285, "symmetry": "A", "relative_intensity": 2, "raman_active": true, "kinetic_energy": "S 87%"}, {"frequency_cm-1": 290, "symmetry": "A", "relative_intensity": 5, "raman_active": true, "kinetic_energy": "S 86%"}, {"frequency_cm-1": 301, "symmetry": "A", "relative_intensity": 3, "raman_active": true, "kinetic_energy": "S 88%"}, {"frequency_cm-1": 304, "symmetry": "A", "relative_intensity": 2, "raman_active": true, "kinetic_energy": "S 90%"}, {"frequency_cm-1": 309, "symmetry": "A", "relative_intensity": 1, "raman_active": true, "kinetic_energy": "S 88%"}, {"frequency_cm-1": 314, "symmetry": "A", "relative_intensity": 1, "raman_active": true, "kinetic_energy": "S 92%"}, {"frequency_cm-1": 374, "symmetry": "A", "relative_intensity": 3, "raman_active": true, "kinetic_energy": "S 97%"}, {"frequency_cm-1": 384, "symmetry": "A", "relative_intensity": 1, "raman_active": true, "kinetic_energy": "S 97%"}, {"frequency_cm-1": 464, "symmetry": "A", "relative_intensity": 22, "raman_active": true, "kinetic_energy": "P 61%, S 38%", "motion": "stretches P–S"}, {"frequency_cm-1": 468, "symmetry": "A", "relative_intensity": 84, "raman_active": true, "kinetic_energy": "P 60%, S 40%", "motion": "stretches P–S"}, {"frequency_cm-1": 481, "symmetry": "A", "relative_intensity": 100, "raman_active": true, "kinetic_energy": "P 60%, S 40%", "motion": "stretches P–S"}, {"frequency_cm-1": 496, "symmetry": "A", "relative_intensity": 17, "raman_active": true, "kinetic_energy": "P 61%, S 39%", "motion": "stretches P–S"}, {"frequency_cm-1": 509, "symmetry": "A", "relative_intensity": 66, "raman_active": true, "kinetic_energy": "P 61%, S 39%", "motion": "stretches P–S"}, {"frequency_cm-1": 513, "symmetry": "A", "relative_intensity": 24, "raman_active": true, "kinetic_energy": "P 63%, S 37%", "motion": "stretches P–S"}]}, "structure": {"cell": {"a": 6.261, "b": 6.365, "c": 7.705, "alpha": 89.59, "beta": 89.63, "gamma": 89.48}, "sites": [["Ag", "1a", 0, 0, 0], ["Ag", "1a", 0.0079, 0.474, 0.7398], ["Ag", "1a", 0.4834, 0.2983, 0.4914], ["Cu", "1a", 0.0023, 0.4863, 0.2464], ["Cu", "1a", 0.4877, 0.8577, 0.7512], ["Cu", "1a", 0.494, 0.8416, 0.2468], ["P", "1a", 0.4944, 0.3482, 0.0019], ["P", "1a", 0.9805, 0.974, 0.4919], ["S", "1a", 0.313, 0.9351, 0.4967], ["S", "1a", 0.3624, 0.5026, 0.2161], ["S", "1a", 0.4001, 0.0326, 1.0012], ["S", "1a", 0.4005, 0.5022, 0.7772], ["S", "1a", 0.821, 0.363, 0.0141], ["S", "1a", 0.8521, 0.8471, 0.7159], ["S", "1a", 0.859, 0.8161, 0.278], ["S", "1a", 0.8894, 0.2846, 0.4752]], "relaxed_in": "r²SCAN", "starting_structure": "a calculated one from the Materials Project"}, "ground_state": {"method": "r²SCAN", "program": "dft", "energy_above_hull_meV_per_atom": 6, "magnetic_order": "none"}, "notes_on_the_results": {"notes": ["The second strongest line, at 468 cm⁻¹, is 84% as strong as the strongest, so a small error could make them change places.", "The Born charges, as means over directions and each element's atoms, are 1.03 for Ag, 0.73 for Cu, 3.01 for P and −1.41 for S. A line's dipole needn't follow from the mean Born charges, since their principal values run from −2.71 to −0.69 for S."]}, "run_times": {"this_property": ["r²SCAN DFPT Γ-point phonons, permittivity and Born charges with their ground state (16 atoms, 54 k-points, further k-points of its own for the field's response): 3.4 min on 16 vCPUs (AMD EPYC)."]}}